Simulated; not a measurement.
{"formula": "LaCuS2", "space_group": "P2_1/c", "property": "point defect", "of": {"defect": "interstitial H"}, "method": {"name": "r²SCAN supercell at one k-point, searched from several starting structures in PBEsol, corrected for its size, and set against HSE06's band edges", "program": "VASP 6.6.1, with our DFT code for the band edges and the permittivity, and pydefect 0.10.1 for the correction", "known_error": "Hydrogen's levels were 0.07 eV from measured ones on average in eight semiconductors; formation energies were 0.5 eV off for Schottky and Frenkel pairs, nearly all in halides, and a like calculation of neutral oxygen vacancies was 0.8 eV off."}, "notes": ["Charges from +1 to −1 were calculated, in a supercell of 48 atoms whose images lie 9.9 Å apart. There, at one mean-value k-point, away from Γ, VASP relaxed 13 defect structures with PBEsol, and then, with r²SCAN, the best at each charge that the defect held. A relaxation stops, often at its first step in the second functional, once it is predicted to gain under 4 meV more in the first or 8 meV in the second, and that gain is counted. One that runs out of steps may have up to 50 meV left. The size correction (after Kumagai and Oba) uses a static permittivity of 16.2 to 20.0 by axis.", "H₂ is taken as no richer than at 1000 K and 1 bar, and all else is at 0 K. Steam and hydrogen's other gaseous compounds are counted only as solids at 0 K, so in a crystal that hydrogen reduces easily the true formation energy is higher.", "Only its likeliest places were calculated, so a lower one may have been missed. Only the nearest neighbours are listed, so longer bonds may be left out.", "The remaining notes are on the crystal's structure and ground state.", "A real form can lie above another if it is made at high pressure or temperature. DFT can also misrank two forms, as r²SCAN puts rutile above anatase, and hcp Co above bcc.", "r²SCAN puts Cu's and Ag's filled d levels too high, so such a compound's gap is typically 0.6 to 1.1 eV too narrow, and can close."], "caution": "Some of these results are doubtful; see the notes after them.", "structure": {"cell": {"a": 6.618, "b": 7.311, "c": 6.929, "beta": 98.05}, "sites": [["La", "4e", 0.1898, 0.0534, 0.301], ["Cu", "4e", 0.4258, 0.6608, 0.4496], ["S", "4e", 0.092, 0.7261, 0.4984], ["S", "4e", 0.4156, 0.1173, 0.725]], "relaxed_in": "r²SCAN", "starting_structure": "a measured one from the Crystallography Open Database"}, "values": {"host_band_gap_eV": 2.19, "stable_charges": [1, -1], "further_charges_may_be_stable": true, "transition_levels": [{"charges": "+1/-1", "above_valence_band_eV": 1.06, "below_conduction_band_eV": 1.13}], "formation_energy_with_fermi_level_at_valence_band_top_eV": {"+1": 0.65, "0": 1.8, "-1": 2.78}, "formation_energy_with_fermi_level_in_mid_gap_eV": 1.68, "growth_for_these_energies": {"favours_the_defect": "most", "chemical_potentials_from_elements_at_0_K_eV": {"H": -0.71}, "in_equilibrium_with": ["H₂ gas at 1000 K and 1 bar"]}, "capture_of_a_carrier": {"charge_before": 0, "captures": "hole", "zero_phonon_line_eV": 1.15, "relaxation_energy_eV": 0.81, "mean_phonon_energy_meV": null, "huang_rhys_factor": null, "classical_barrier_to_nonradiative_capture_eV": null, "emission_peak_if_radiative_eV": null, "emission_width_at_300_K_eV": null}}, "ground_state": {"method": "r²SCAN", "program": "our DFT code", "energy_above_hull_meV_per_atom": 12, "magnetic_order": "none"}, "notes_on_the_results": {"notes": ["Aligned by the mean electrostatic potential, HSE06's valence-band top lies 0.55 eV below r²SCAN's, and its conduction-band bottom 0.10 eV above r²SCAN's, whose gap is 1.55 eV with the supercell's settings. Unless it is said below, a deep level stays put while those edges move, so its depth changes by that edge's shift.", "The level (+1/−1) takes more than one electron at once, but there the charge 0 lies 0.08 eV higher, so near that a negative U isn't shown.", "At a charge of +1, it has 1 S at 1.37 Å. At a charge of −1, it has 2 Cu at 1.62 to 1.67 Å and 1 La at 2.31 Å.", "At a charge of 0 the defect can capture a hole from the valence-band top, which frees 1.15 eV. The atoms then rearrange, by 7.5 amu^½ Å in mass-weighted distance, and give 0.81 eV to phonons, so the emission peaks at 0.34 eV. Of that relaxation, 0.06 eV is the correction for the cell's size, mostly for the ions' polarisation beyond it. The motion and its forces are only those within the cell. An atom moves by 1.5 Å or more, so that distance is too long if a like site lies nearer. By the forces that set off that motion, the phonons' mean energy is 21 meV, and so the Huang–Rhys factor is 39. That makes the band 0.30 eV wide at half its height in the cold, and 0.49 eV at 300 K. The two states' parabolas cross 0.04 eV up, which is the classical barrier to capture without light. Any error in HSE06's gap passes into these energies. This capture is at the level (+1/0), 1.15 eV above the valence-band top and 1.04 eV below the conduction-band bottom. That isn't among the levels above, since the state at a charge of 0 misses being stable by 0.08 eV where it comes nearest. In that state, with one unpaired electron and 52% of the atoms' spin on two Cu and one S, it has 2 Cu at 1.59 to 1.66 Å and 1 La at 2.37 Å. One pair of parabolas doesn't describe so long a move, so the phonons' energy, the Huang–Rhys factor and the barrier can't be trusted. By these energies so much of what the capture frees goes to phonons that it would hardly give light, so its peak and width are only for information. In our tests in GaN, this method's emission peaks were 0.15 to 0.9 eV too low.", "Much of the conduction-band bottom lies on La, whose 4f levels r²SCAN misplaces, so the defect's levels are less sure than usual.", "The remaining notes are on the crystal's structure and ground state.", "The crystal lies 12 meV per atom above another structure of this formula, one from our own calculations in space group Pnma."]}, "run_times": {"this_property": ["Our DFT code, r²SCAN single point (16 atoms, 36 k-points): 17 s on 4 vCPUs (AMD EPYC).", "Our DFT code, HSE06 single point (16 atoms, 36 k-points): 2.6 min on 16 vCPUs (AMD EPYC).", "Our DFT code, r²SCAN single point with band energies (16 atoms, 60 k-points, bands at 4 k-points): 18 s on 4 vCPUs (AMD EPYC).", "Our DFT code, r²SCAN DFPT Γ-point phonons, permittivity and Born charges with their ground state (16 atoms, 48 k-points, 5×5×5 k-mesh for the density and further k-points of its own for the field's response): 2.1 min on 16 vCPUs (AMD EPYC).", "pydefect, finite-size charge corrections, 21 runs: 2 to 3 s each on 4 vCPUs, summing to 43 s.", "Its runs, timed or not, include those on the perfect crystal, and any on an element, but not those behind its hull of competing phases."]}}